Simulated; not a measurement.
{"formula": "TaNb2O7F", "space_group": "Cmmm", "property": "elastic stiffness", "method": {"name": "r²SCAN, from the stresses under small strains with the atoms relaxed, at 0 K", "program": "dft", "known_error": "In our tests of r²SCAN on semiconductors and insulators without moments, the bulk modulus was typically 6% from the measured one (167 crystals), and the shear modulus 4%, mostly too high (57)."}, "notes": ["The values leave out spin–orbit coupling.", "The remaining notes are on the crystal's structure and ground state.", "The gap in r²SCAN is typically 20 to 30% too narrow, by our tests."], "caution": "Some of these results are doubtful; see the notes after them.", "structure": {"cell": {"a": 6.454, "b": 10.718, "c": 3.841}, "sites": [["Ta", "2a", 0, 0, 0], ["Nb", "4i", 0, 0.3018, 0], ["O", "2d", 0, 0, 0.5], ["O", "4j", 0, 0.315, 0.5], ["O", "8p", 0.1911, 0.1461, 0], ["F", "2b", 0.5, 0, 0]], "relaxed_in": "r²SCAN", "starting_structure": "a calculated one, made by putting other elements into a structure from the Materials Project or the Crystallography Open Database and relaxing it with the learned potential PET-OMat"}, "values": {"bulk_modulus_GPa": null, "shear_modulus_GPa": null, "young_modulus_GPa": null, "poisson_ratio": null, "elastically_stable": null, "elastic_constants_GPa": null, "density_g_per_cm3": 6.22}, "ground_state": {"method": "r²SCAN", "program": "dft", "energy_above_hull_meV_per_atom": 9, "magnetic_order": "none"}, "notes_on_the_results": {"notes": ["A strain of about 1% moves atoms by up to 0.13 Å, which gains up to 4 meV per atom, so the crystal is unstable or nearly so, and there are no reliable elastic constants.", "A linear fit to the stresses all the same gives, in GPa, C₁₁ = 401, C₁₂ = 185, C₁₃ = 75.6, C₂₂ = 463, C₂₃ = 49.9, C₃₃ = 711, C₄₄ = 50.4, C₅₅ = 68.1, C₆₆ = 116 (atoms relaxed under strains of about 1%, x along a and y in the plane of a and b). Hill's mean of those gives a bulk modulus of 242 GPa and a shear modulus of 111 GPa. These numbers may be far off, and don't count as results."]}, "run_times": {"this_property": ["r²SCAN relaxation in a fixed cell for the elastic constants, 6 runs (11 atoms, 144 k-points): from 8 s (4 steps) to 14 s (8 steps) on 16 vCPUs (AMD EPYC), summing to 63 s.", "r²SCAN single point for the elastic constants (11 atoms, 144 k-points): 8 s on 4 vCPUs (AMD EPYC).", "Together these used 17 vCPU-minutes."]}}